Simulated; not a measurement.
{"formula": "Ba(N3)2", "space_group": "P2_1/m", "property": "relaxed structure and ground state", "method": {"name": "r²SCAN", "program": "dft", "in_general": "The crystal is relaxed with density functional theory in a plane-wave PAW code, using r²SCAN, a meta-GGA functional, with spin. DFT starts from a learned potential's guess (PET-MAD or PET-OMat) where that lies near the starting structure, and from the starting structure too where the guess goes far. A few collinear magnetic orders are tried wherever a moment survives, and the relaxation keeps the starting symmetry unless such an order lowers it. All this is at 0 K, for perfectly ordered crystals, without zero-point energy, spin–orbit coupling, a Hubbard U or long-range dispersion forces.", "caveats": ["r²SCAN makes azides too stable beside N₂. In our tests without dispersion, 11 metal azides all came out below their measured formation enthalpies (Gray and Waddington, 1956, Proc. R. Soc. Lond. A 235, 106), by 0.5 to 1.1 eV for each N₃ group. So an azide can seem stable though the real one would release energy by giving off N₂."]}, "notes": ["r²SCAN makes azides too stable beside N₂. In our tests without dispersion, 11 metal azides all came out below their measured formation enthalpies (Gray and Waddington, 1956, Proc. R. Soc. Lond. A 235, 106), by 0.5 to 1.1 eV for each N₃ group. So an azide can seem stable though the real one would release energy by giving off N₂."], "values": {"volume_Å3_per_atom": 16.25, "density_g_per_cm3": 3.23, "formation_energy_eV_per_atom": -0.235, "cohesive_energy_eV_per_atom": 4.63, "band_gap_eV": 4.26, "least_direct_gap_eV": 4.26, "magnetic_order": "none"}, "structure": {"cell": {"a": 5.451, "b": 4.389, "c": 9.634, "beta": 99.24}, "sites": [["Ba", "2e", 0.1722, 0.25, 0.2175], ["N", "2e", 0.1386, 0.25, 0.9032], ["N", "2e", 0.3508, 0.25, 0.8922], ["N", "2e", 0.5615, 0.25, 0.8837], ["N", "2e", 0.7088, 0.25, 0.3341], ["N", "2e", 0.7421, 0.25, 0.4575], ["N", "2e", 0.775, 0.25, 0.5811]], "relaxed_in": "r²SCAN", "starting_structure": "a measured one from the Crystallography Open Database", "before_relaxation": {"space_group": "P2_1/m", "cell": {"a": 5.448, "b": 4.399, "c": 9.613, "beta": 99.64}, "sites": [["Ba", "2e", 0.1712, 0.25, 0.2179], ["N", "2e", 0.1389, 0.25, 0.9044], ["N", "2e", 0.3509, 0.25, 0.8921], ["N", "2e", 0.562, 0.25, 0.8822], ["N", "2e", 0.7114, 0.25, 0.3358], ["N", "2e", 0.7412, 0.25, 0.4589], ["N", "2e", 0.7743, 0.25, 0.5831]]}}, "measured": ["Measured at an unlisted temperature: a = 5.448 Å, b = 4.399 Å, c = 9.613 Å and β = 99.64° (Reckeweg and Simon, Zeitschrift für Naturforschung B 58, 1097, 2003; COD 7222769). The relaxed volume is 0.2% larger. In the measured cell, the relaxed fractional coordinates put every atom within 0.02 Å of its measured place."], "notes_on_the_results": {"notes": ["Relaxed Ba(N₃)₂: space group P2_1/m, 14 atoms in the primitive cell, 16.25 Å³ per atom, 3.23 g/cm³", "Neighbours: Ba has 9 N at 2.89 to 3.00 Å [1 more N at 3.43 Å]. N1 has 1 N at 1.18 Å and 3 Ba (2 at 2.90 and 1 at 3.00 Å). N2 and N5 have 2 N at 1.16 to 1.18 Å (179 to 180° apart). N3, N4 and N6 have 1 N at 1.16 to 1.18 Å and 2 Ba at 2.89 to 2.96 Å.", "Formation energy: −0.235 eV per atom, from bcc Ba (space group Im-3m) and N₂ molecules.", "Magnetism: no moments survive from a start with parallel spins.", "Band gap (r²SCAN): 4.26 eV, direct, at Γ."]}, "run_times": {"this_calculation": ["r²SCAN single point, 2 runs (14 atoms): 10 s (180 k-points) and 28 s (48 k-points, spin-polarised) on 4 vCPUs.", "r²SCAN relaxation (14 atoms, 48 k-points, 8 steps): 21 s on 16 vCPUs (AMD EPYC).", "r²SCAN single point with band energies (14 atoms, 48 k-points, bands at 112 k-points): 5 s on 16 vCPUs (AMD EPYC).", "r²SCAN single point with band energies (14 atoms, 48 k-points, bands at 5 k-points): 4 s on 4 vCPUs (AMD EPYC).", "Together these used 9.7 vCPU-minutes."]}}